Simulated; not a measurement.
{"series": "Core levels after adsorption of compounds of W on bare GaN(10-10)", "what_changes": "the ligands", "about": "These values are gathered from the members' own records, and the series may have further members that aren't given here. A pair of members is compared in the methods that have both. The methods disagree on it if two put it in opposite orders, each by more than any stated margin, and it's otherwise too close to tell if one is within that margin. Signs are counted likewise. A percentage is null where the mean size is within the margin. Agreement between methods doesn't show that they're right.", "quantities": [{"quantity": "W 4f7/2 binding energy from the clean face's vacuum level, in eV", "methods_and_checks": ["Plane-wave PAW DFT in VASP 6.6.1, as the difference of total energies with and without a core hole, corrected on a surface for the hole's periodic images. Each functional takes the same structure, which r²SCAN+rVV10 in our DFT code relaxed, mostly from a learned potential's proposal. Each element's binding energies are tied to one measured line, so the functionals' agreement on their size shows little, and it's their changes between members that test them. The runs have a frozen core, and on our test molecules r²SCAN's 2p shifts of Al, Si, P and S were on average 6 to 7% larger than all-electron PySCF's, by up to 0.6 eV, and some metals' were off by as large a share or more. A small shift whose initial- and final-state parts nearly cancel can be off by a larger one. A member with unlike atoms of an element gives the sort that its note names. Unless the quantity names an element, that atom can be of another element from one member to the next, as the one that binds comes first. Outside metals each face has its own zero, its vacuum level, so a change of binding energy between faces includes that of their potentials, and spectra wouldn't show it as it stands. Members can differ in their site and coverage, and their own records have the known errors."], "members": [{"member": "WF6", "note": "4f7/2 of W in WF6, bonded to 6 F, and to N of the surface; its own record has a doubt; its sort is unchecked against measurements. Its energy was slow to settle, probably as electrons drifted into a level that the hole pulls down, so every functional's value may include some or all of that transfer.", "r²SCAN": 41.33, "HSE06": 41.89, "PBEsol": 40.89}, {"member": "W(CO)6", "note": "4f7/2 of W in W(CO)6, bonded to 6 C, and to Ga of the surface; its sort is unchecked against measurements", "r²SCAN": 37.22, "HSE06": 37.02, "PBEsol": 37.12}], "agreement": {"margin": 0.1, "all methods": {"on_each_member's_sign": {"agree": 2, "disagree": 0}, "on_each_pair's_order": {"agree": 1, "disagree": 0}}, "HSE06 against r²SCAN": {"on_each_member's_sign": {"agree": 2, "disagree": 0}, "on_each_pair's_order": {"agree": 1, "disagree": 0}, "mean_difference": 0.18, "mean_absolute_difference_as_percent_of_the_mean_size": 1.0, "mean_absolute_difference_in_changes_between_members_as_percent_of_their_mean_size": 18.5}, "PBEsol against r²SCAN": {"on_each_member's_sign": {"agree": 2, "disagree": 0}, "on_each_pair's_order": {"agree": 1, "disagree": 0}, "mean_difference": -0.27, "mean_absolute_difference_as_percent_of_the_mean_size": 0.7, "mean_absolute_difference_in_changes_between_members_as_percent_of_their_mean_size": 8.3}}}, {"quantity": "shift from the substrate's own line, of a surface atom that the species has changed, in eV", "methods_and_checks": ["Plane-wave PAW DFT in VASP 6.6.1, as the difference of total energies with and without a core hole, corrected on a surface for the hole's periodic images. Each functional takes the same structure, which r²SCAN+rVV10 in our DFT code relaxed, mostly from a learned potential's proposal. Each element's binding energies are tied to one measured line, so the functionals' agreement on their size shows little, and it's their changes between members that test them. The runs have a frozen core, and on our test molecules r²SCAN's 2p shifts of Al, Si, P and S were on average 6 to 7% larger than all-electron PySCF's, by up to 0.6 eV, and some metals' were off by as large a share or more. A small shift whose initial- and final-state parts nearly cancel can be off by a larger one. A member with unlike atoms of an element gives the sort that its note names. Unless the quantity names an element, that atom can be of another element from one member to the next, as the one that binds comes first. Outside metals each face has its own zero, its vacuum level, so a change of binding energy between faces includes that of their potentials, and spectra wouldn't show it as it stands. Members can differ in their site and coverage, and their own records have the known errors."], "members": [{"member": "WF6", "note": "2p3/2 of surface Ga bonded to 3 N, and to F of the species; the mean of 1 at 0.52 and 1 at 1.21 in r²SCAN; its own record has a doubt; its sort is unchecked against measurements", "r²SCAN": 0.86, "HSE06": 0.95, "PBEsol": 0.78}, {"member": "W(CO)6", "note": "2p3/2 of surface Ga bonded to 3 N, and to O of the species; its sort is unchecked against measurements", "r²SCAN": 0.43, "HSE06": 0.49, "PBEsol": 0.4}], "agreement": {"margin": 0.1, "all methods": {"on_each_member's_sign": {"agree": 2, "disagree": 0}, "on_each_pair's_order": {"agree": 1, "disagree": 0}}, "HSE06 against r²SCAN": {"on_each_member's_sign": {"agree": 2, "disagree": 0}, "on_each_pair's_order": {"agree": 1, "disagree": 0}, "mean_difference": 0.075, "mean_absolute_difference_as_percent_of_the_mean_size": 11.6, "mean_absolute_difference_in_changes_between_members_as_percent_of_their_mean_size": 7.0}, "PBEsol against r²SCAN": {"on_each_member's_sign": {"agree": 2, "disagree": 0}, "on_each_pair's_order": {"agree": 1, "disagree": 0}, "mean_difference": -0.055, "mean_absolute_difference_as_percent_of_the_mean_size": 8.5, "mean_absolute_difference_in_changes_between_members_as_percent_of_their_mean_size": 11.6}}}]}